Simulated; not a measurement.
{"formula": "C4H7I2NS2", "space_group": "Cc", "property": "Bader charges", "method": {"name": "r²SCAN+rVV10, with Bader's analysis of the density", "program": "our DFT code", "known_error": "In our tests on over 100 crystals, our DFT code's and VASP's mean charges of an element differed by 0.01 e in the median, and by about 0.3 e at most, in perchlorates, where our DFT code's match a calculation with all the electrons."}, "notes": ["Sites are numbered by element in the order of the structure's list, and are given only where an element's atoms differ by 0.05 e or more.", "A Bader charge is not an oxidation state: in a salt it's usually smaller, and in an alloy it also counts how the atoms share the space.", "Our own script averages the atoms' charges, and gives any maximum of the density on a bond between two like atoms of a non-metal or metalloid to those atoms.", "The values leave out spin–orbit coupling.", "The remaining notes are on the crystal's structure and ground state.", "In a crystal of molecules, the gap in r²SCAN+rVV10 was typically 35 to 45% narrower than by G₀W₀ in our tests.", "With spin–orbit coupling a gap in r²SCAN+rVV10 is usually too narrow, so it needn't be nearer the real one than the gap without."], "values": {"mean_charges_e": {"C": 0.19, "H": 0.07, "N": -1.27, "S": 0.14, "I": -0.14}, "charges_of_unlike_sites_e": {"C1": 0.34, "C2": -0.1, "C3": 0.21, "C4": 0.31, "S1": 0.08, "S2": 0.21, "I1": -0.36, "I2": 0.08}, "mean_basin_volumes_Å3": {"C": 8.8, "H": 6.1, "N": 10.5, "S": 27.4, "I": 45.8}}, "structure": {"cell": {"a": 16.003, "b": 5.895, "c": 12.451, "beta": 126.79}, "sites": [["C", "4a", 0, 0.0565, 0], ["C", "4a", 0.0287, 0.2048, 0.1171], ["C", "4a", 0.3782, 0.1443, 0.3886], ["C", "4a", 0.4079, 0.3873, 0.2541], ["H", "4a", 0.0401, 0.1088, 0.1994], ["H", "4a", 0.0685, 0.0201, 0.0035], ["H", "4a", 0.0981, 0.3062, 0.1548], ["H", "4a", 0.3355, 0.3152, 0.1683], ["H", "4a", 0.4028, 0.4278, 0.7479], ["H", "4a", 0.4733, 0.3293, 0.2549], ["H", "4a", 0.4641, 0.3954, 0.9963], ["N", "4a", 0.425, 0.3168, 0.3773], ["S", "4a", 0.2889, 0.0206, 0.7553], ["S", "4a", 0.4194, 0.0998, 0.5514], ["I", "4a", 0.1278, 0.4246, 0.4534], ["I", "4a", 0.2154, 0.2859, 0.8527]], "relaxed_in": "r²SCAN+rVV10", "starting_structure": "a measured one from the Crystallography Open Database"}, "ground_state": {"method": "r²SCAN+rVV10", "program": "our DFT code", "energy_above_hull_meV_per_atom": 154, "magnetic_order": "none"}, "notes_on_the_results": {"notes": ["The remaining notes are on the crystal's structure and ground state.", "Its volume ends 6% smaller than in the measured structure from which it began. The calculation leaves out thermal and zero-point expansion."]}, "run_times": {"this_property": ["Our DFT code, r²SCAN+rVV10 single point with Bader charges (32 atoms, 108 k-points): 34 s on 16 vCPUs (AMD EPYC)."]}}